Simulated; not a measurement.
{"formula": "Ba2ScInS5", "space_group": "Cmc2_1", "property": "second-order optical susceptibility", "method": {"name": "r²SCAN perturbation theory to third order, for the electrons at low frequency with the ions held, on the structure from r²SCAN+rVV10", "program": "The DFT code, with our own scripts for the figures over directions", "known_error": "In our tests on 17 crystals with gaps over 1.5 eV in r²SCAN, a main entry was typically 15% from the one measured with infrared light and at worst 3 times it, in NaNO₂, and small entries were far rougher."}, "notes": ["The response has local fields but no excitons, and keeps r²SCAN's own gap, which is about 2.2 eV on its k-mesh, though a mesh can miss the band edges.", "d is half of χ⁽²⁾, in Voigt's notation with x, y and z along a, b and c. Symmetry, and Kleinman's at low frequency, gives the entries that aren't listed, and all change sign in the inverted crystal.", "A powder's d is Kurtz and Perry's root mean square over orientations, which ignores phase matching. The largest d is a size, without its sign.", "The remaining notes are on the crystal's structure and ground state.", "The gap in r²SCAN+rVV10 is typically 20 to 30% too narrow, by our tests."], "values": {"powder_d_pm_per_V": 5.94, "largest_d_with_pump_and_harmonic_polarised_alike_pm_per_V": 10.3, "light_polarised_for_that_d": "at θ = 57° from z and φ = 0° from x", "d_pm_per_V": {"d31": -9.41, "d33": 2.93, "d32": 1.96}, "refractive_indices_for_light_polarised": {"along a": 2.409, "along b": 2.333, "along c": 2.317}, "miller_ratio_pm_per_V": 0.064}, "structure": {"cell": {"a": 4.031, "b": 17.85, "c": 12.78}, "sites": [["Ba", "4a", 0, 0.1171, 0], ["Ba", "4a", 0, 0.1361, 0.3744], ["Sc", "4a", 0, 0.2141, 0.6648], ["In", "4a", 0, 0.4469, 0.2399], ["S", "4a", 0, 0.0554, 0.6285], ["S", "4a", 0, 0.2893, 0.0367], ["S", "4a", 0, 0.3112, 0.3048], ["S", "4a", 0, 0.3511, 0.6832], ["S", "4a", 0, 0.4955, 0.9094]], "relaxed_in": "r²SCAN+rVV10", "starting_structure": "a calculated one from the Alexandria database"}, "ground_state": {"method": "r²SCAN+rVV10", "program": "dft", "energy_above_hull_meV_per_atom": 14, "magnetic_order": "none"}, "notes_on_the_results": {"notes": ["Miller's ratio is the powder's d over the cube of the mean linear susceptibility. The run bounds its own numerical error at 0.01 pm/V in an entry of d."]}, "run_times": {"this_property": ["r²SCAN DFPT Raman tensors and χ⁽²⁾ with their ground state (18 atoms, 24 k-points, 162-point k-mesh for the density and further k-points of its own for the field's response): 3.4 min on 16 vCPUs (AMD EPYC)."]}}